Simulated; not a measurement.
{"formula": "Pd3ZnSb8", "space_group": "R-3", "property": "electric field gradients and quadrupole couplings", "method": {"name": "r²SCAN", "program": "our DFT code", "known_error": "In our tests on 74 crystals, 83 quadrupole couplings of various elements lay typically 10% from the measured ones, and within 25% four times in five, though small ones can be far off."}, "notes": ["The gradients are for atoms at rest. Vzz is the tensor's principal value of largest size. A coupling is the size of eQVzz/h, for the isotope's tabulated quadrupole moment Q (Stone, IAEA, INDC(NDS)-0833, 2021). A site's number counts its element's sites in the structure's order.", "Spin–orbit coupling is left out, which can move the gradients at and beside Sb. In our tests it moved some heavy elements' by next to nothing, and Bi's in Bi₂Se₃ by over half.", "The gradient at Pd is what is left of large parts that cancel. In our repeats of gradients over 0.3 × 10²¹ V/m² that passed our other checks, our DFT code's and VASP's sizes differed by over a quarter at 3 of 36 sites of Pd and 12 of 55 of Pt."], "caution": "Some of these results are doubtful; see the notes after them.", "structure": {"cell": {"a": 9.251, "c": 11.467}, "sites": [["Pd", "9d", 0.5, 0, 0.5], ["Zn", "3b", 0, 0, 0.5], ["Sb", "6c", 0, 0, 0.125], ["Sb", "18f", 0.0025, 0.257, 0.6279]], "relaxed_in": "r²SCAN", "starting_structure": "a calculated one, made by putting other elements into a structure from the Materials Project or the Crystallography Open Database and relaxing it with the learned potential PET-OMat"}, "values": {"sites": {"Pd": {"Vzz_1e21_V_per_m2": -1.91, "asymmetry": 0.17, "isotope": "105Pd", "quadrupole_coupling_size_MHz": 30.5, "highest_NQR_line_MHz": 9.1}, "Zn": {"Vzz_1e21_V_per_m2": null}, "Sb1": {"Vzz_1e21_V_per_m2": 4.85, "asymmetry": 0.0, "Vzz_axis": "along c (towards a neighbouring Sb)", "isotope": "121Sb", "quadrupole_coupling_size_MHz": 63.7, "highest_NQR_line_MHz": 19.1}, "Sb2": {"Vzz_1e21_V_per_m2": -5.01, "asymmetry": 0.55, "Vzz_axis": "at 27° to its shortest bond (to Pd)", "isotope": "121Sb", "quadrupole_coupling_size_MHz": 65.7, "highest_NQR_line_MHz": 18.7}}}, "ground_state": {"method": "r²SCAN", "program": "our DFT code", "energy_above_hull_meV_per_atom": 64, "magnetic_order": "none"}, "notes_on_the_results": {"notes": ["In 10²¹ V/m², Vzz comes out as −0.13 (asymmetry 0.00) at Zn. That isn't given as a value, since it changes much with the k-points.", "At Sb2, a coarser mesh of k-points changes the gradient by 7%.", "By Löwdin's projections, Sb1's p orbital along the axis of Vzz holds 1.01 electrons, and the two across it 1.13 each on average; Sb2's p orbital along the axis of Vzz holds 1.15 electrons, and the two across it 1.10 each on average. These counts move charge from anions to cations, so they compare only between sites with like neighbours, and to about 0.03 electron. In our tests an imbalance of under 0.2 electron followed the gradient poorly.", "At Pd, a coarser mesh of k-points may change the gradient by up to a quarter, or by 0.04 × 10²¹ V/m² where it is small."]}, "run_times": {"this_property": ["Our DFT code, r²SCAN single point with electric field gradients, 2 runs (12 atoms): 10 s (324 k-points) and 17 s (686 k-points) on 16 vCPUs (AMD EPYC).", "Our DFT code, r²SCAN single point (12 atoms, 324 k-points): 10 s on 16 vCPUs (AMD EPYC).", "Together these used 9.9 vCPU-minutes."]}}